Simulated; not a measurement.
{"material": "amorphous Si₀.₉P₀.₁O₁.₇₆N₀.₂ on GaN", "family": "amorphous insulators on GaN and silicon carbide", "design": {"channel": "GaN", "host": "Si", "guest": "P", "share": 0.1, "nitrogen": 0.1}, "what": "one periodic stack of amorphous Si₀.₉P₀.₁O₁.₇₆N₀.₂ and GaN(0001), with two interfaces", "formula": "Ga120H18N128O81P4Si37", "method": "Quenched from the melt with the learned potential PET-MAD, and partly relaxed in r²SCAN with the channel's inner planes held. The barriers use this stack's line-up, HSE06 edges for the channel, and dielectric-dependent PBE0 edges for the vibrating glass. The channel is two mirrored halves, whose backs are capped with hydrogen and face each other across a gap.", "check_against_measurements": {"summary": "Barriers for holes were compared with 18 photoemission values from three groups, mostly of simple oxides on GaN. A change of insulator within one group's values was 0.63 eV off, against 1.03 eV for predicting no change, but among the metal oxides alone it was hardly better than predicting no change. Barriers for electrons failed the same check (1.6 eV off, no better than no change), and oxynitrides, the interface's own dipole and the other properties are unchecked.", "properties": {"barrier for holes": {"bar": "missed, with an error in a change of 0.63 eV, where 0.5 was allowed and predicting no change gives 1.03", "least_change_taken_as_resolved": "0.65 eV"}}, "failed": {"barrier for electrons": "an error in a change of 1.63 eV, against a bar of 0.50 and 1.60 for predicting no change"}}, "known_limit": "Against 12 measured cases on GaN and SiC, ten of this method's conduction edges were within about 0.8 eV, as often high as low. MgO's was about 3 eV too low, and that of an oxide of Al and Ti 1.5 eV too high. So a change in the barrier for electrons between insulators was no better than predicting none.", "caveats": ["By our own rule, a cell is partly crystallised if its cations' strongest Bragg peak is over half a perfect crystal's. Glassy ones have 0.15 to 0.4 of it, and some lie between.", "The hybrid's gaps of these glasses can miss those of real films by about 2 eV either way. Silica's is 9.9 eV against a measured 8.9 (Afanas'ev and Stesmans, 2000), and MgO's barriers on GaN are 2.3 eV for holes and 0.1 for electrons, against a measured 1.2 and 2.8 (Supardan and colleagues, 2019)."], "against_photoemission": "This very pair wasn't compared. In the check's SiO₂ on GaN, the barrier for holes is within 0.1 eV of the median of 2 series of measurements (whose values span 1.2 eV). Nitrogen moves the valence edge, and this design may miss by another amount.", "quench_ps": 13.8, "partly_crystallised": false, "strongest_bragg_peak_of_the_cations": 0.191, "barriers_ev": {"electrons": 3.639, "holes": 1.699}, "r2scan_gap_at_one_k_point_ev": 1.197, "largest_force_left_ev_angstrom": 0.055, "structure_from_learned_potential": {"lattice_angstrom": [[9.567, 5.524, 0.0], [-9.567, 5.524, 0.0], [0.0, 0.0, 45.989]], "sites_fractional": [["Ga", 0.9993, 0.4967, 0.6117], ["Ga", 0.1644, 0.8326, 0.6127], ["Ga", 0.0033, 0.0037, 0.6103], ["Ga", 0.1669, 0.3355, 0.6086], ["Ga", 0.3305, 0.6677, 0.608], ["Ga", 0.3345, 0.1672, 0.6069], ["Ga", 0.4936, 0.5032, 0.6091], ["Ga", 0.6651, 0.8301, 0.6122], ["Ga", 0.5019, 0.004, 0.6139], ["Ga", 0.653, 0.3229, 0.6121], ["Ga", 0.8354, 0.6713, 0.6102], ["Ga", 0.8326, 0.1679, 0.6085], ["N", 0.1592, 0.6661, 0.5966], ["N", 0.3331, 0.9969, 0.5974], ["N", 0.1676, 0.1679, 0.5947], ["N", 0.3293, 0.5001, 0.5935], ["N", 0.5009, 0.8347, 0.5965], ["N", 0.4992, 0.338, 0.596], ["N", 0.6657, 0.6665, 0.5964], ["N", 0.8338, 0.0004, 0.5972], ["N", 0.6665, 0.1666, 0.596], ["N", 0.8277, 0.4961, 0.5988], ["N", 0.0037, 0.8381, 0.5962], ["N", 0.9988, 0.3317, 0.5956], ["Ga", 0.1652, 0.6667, 0.5541], ["Ga", 0.3335, 0.998, 0.5544], ["Ga", 0.1663, 0.1668, 0.553], ["Ga", 0.3329, 0.5, 0.5525], ["Ga", 0.5008, 0.834, 0.5544], ["Ga", 0.5009, 0.3348, 0.5534], ["Ga", 0.6666, 0.6673, 0.554], ["Ga", 0.8332, 0.9996, 0.5541], ["Ga", 0.6658, 0.1663, 0.5538], ["Ga", 0.8324, 0.4991, 0.555], ["Ga", 0.0014, 0.8344, 0.554], ["Ga", 0.0001, 0.3334, 0.5534], ["N", 0.0, 0.5, 0.5397], ["N", 0.1667, 0.8333, 0.5397], ["N", 0.0, 0.0, 0.5397], ["N", 0.1667, 0.3333, 0.5397], ["N", 0.3333, 0.6667, 0.5397], ["N", 0.3333, 0.1667, 0.5397], ["N", 0.5, 0.5, 0.5397], ["N", 0.6667, 0.8333, 0.5397], ["N", 0.5, 0.0, 0.5397], ["N", 0.6667, 0.3333, 0.5397], ["N", 0.8333, 0.6667, 0.5397], ["N", 0.8333, 0.1667, 0.5397], ["Ga", 0.0, 0.5, 0.4971], ["Ga", 0.1667, 0.8333, 0.4971], ["Ga", 0.0, 0.0, 0.4971], ["Ga", 0.1667, 0.3333, 0.4971], ["Ga", 0.3333, 0.6667, 0.4971], ["Ga", 0.3333, 0.1667, 0.4971], ["Ga", 0.5, 0.5, 0.4971], ["Ga", 0.6667, 0.8333, 0.4971], ["Ga", 0.5, 0.0, 0.4971], ["Ga", 0.6667, 0.3333, 0.4971], ["Ga", 0.8333, 0.6667, 0.4971], ["Ga", 0.8333, 0.1667, 0.4971], ["N", 0.1667, 0.6667, 0.4832], ["N", 0.3333, 1.0, 0.4832], ["N", 0.1667, 0.1667, 0.4832], ["N", 0.3333, 0.5, 0.4832], ["N", 0.5, 0.8333, 0.4832], ["N", 0.5, 0.3333, 0.4832], ["N", 0.6667, 0.6667, 0.4832], ["N", 0.8333, 1.0, 0.4832], ["N", 0.6667, 0.1667, 0.4832], ["N", 0.8333, 0.5, 0.4832], ["N", 0.0, 0.8333, 0.4832], ["N", 1.0, 0.3333, 0.4832], ["Ga", 0.1667, 0.6667, 0.4407], ["Ga", 0.3333, 1.0, 0.4407], ["Ga", 0.1667, 0.1667, 0.4407], ["Ga", 0.3333, 0.5, 0.4407], ["Ga", 0.5, 0.8333, 0.4407], ["Ga", 0.5, 0.3333, 0.4407], ["Ga", 0.6667, 0.6667, 0.4407], ["Ga", 0.8333, 1.0, 0.4407], ["Ga", 0.6667, 0.1667, 0.4407], ["Ga", 0.8333, 0.5, 0.4407], ["Ga", 0.0, 0.8333, 0.4407], ["Ga", 1.0, 0.3333, 0.4407], ["N", 0.0, 0.5, 0.4268], ["N", 0.1667, 0.8333, 0.4268], ["N", 0.0, 0.0, 0.4268], ["N", 0.1667, 0.3333, 0.4268], ["N", 0.3333, 0.6667, 0.4268], ["N", 0.3333, 0.1667, 0.4268], ["N", 0.5, 0.5, 0.4268], ["N", 0.6667, 0.8333, 0.4268], ["N", 0.5, 0.0, 0.4268], ["N", 0.6667, 0.3333, 0.4268], ["N", 0.8333, 0.6667, 0.4268], ["N", 0.8333, 0.1667, 0.4268], ["Ga", 0.0, 0.5, 0.3842], ["Ga", 0.1667, 0.8333, 0.3842], ["Ga", 0.0, 0.0, 0.3842], ["Ga", 0.1667, 0.3333, 0.3842], ["Ga", 0.3333, 0.6667, 0.3842], ["Ga", 0.3333, 0.1667, 0.3842], ["Ga", 0.5, 0.5, 0.3842], ["Ga", 0.6667, 0.8333, 0.3842], ["Ga", 0.5, 0.0, 0.3842], ["Ga", 0.6667, 0.3333, 0.3842], ["Ga", 0.8333, 0.6667, 0.3842], ["Ga", 0.8333, 0.1667, 0.3842], ["N", 0.1667, 0.6667, 0.3703], ["N", 0.3333, 1.0, 0.3703], ["N", 0.1667, 0.1667, 0.3703], ["N", 0.3333, 0.5, 0.3703], ["N", 0.5, 0.8333, 0.3703], ["N", 0.5, 0.3333, 0.3703], ["N", 0.6667, 0.6667, 0.3703], ["N", 0.8333, 1.0, 0.3703], ["N", 0.6667, 0.1667, 0.3703], ["N", 0.8333, 0.5, 0.3703], ["N", 0.0, 0.8333, 0.3703], ["N", 1.0, 0.3333, 0.3703], ["H", 0.3333, 1.0, 0.3481], ["H", 0.1667, 0.1667, 0.3481], ["H", 0.3333, 0.5, 0.3481], ["H", 0.5, 0.8333, 0.3481], ["H", 0.6667, 0.6667, 0.3481], ["H", 0.6667, 0.1667, 0.3481], ["H", 0.8333, 0.5, 0.3481], ["H", 0.0, 0.8333, 0.3481], ["H", 1.0, 0.3333, 0.3481], ["Ga", 0.002, 0.5007, 0.0018], ["Ga", 0.1635, 0.8282, 0.0018], ["Ga", 0.0125, 0.9963, 0.0073], ["Ga", 0.1732, 0.3253, 0.9997], ["Ga", 0.3372, 0.6622, 0.9968], ["Ga", 0.3205, 0.1539, 0.0046], ["Ga", 0.5, 0.5016, 0.9958], ["Ga", 0.6741, 0.8382, 0.0009], ["Ga", 0.4912, 0.9969, 0.9996], ["Ga", 0.6689, 0.3274, 0.998], ["Ga", 0.8277, 0.6623, 0.9963], ["Ga", 0.8363, 0.1649, 0.0036], ["N", 0.173, 0.665, 0.0137], ["N", 0.3288, 0.9922, 0.0169], ["N", 0.1678, 0.1712, 0.0195], ["N", 0.3342, 0.4967, 0.0124], ["N", 0.5007, 0.8327, 0.012], ["N", 0.498, 0.3286, 0.01], ["N", 0.6656, 0.6655, 0.0125], ["N", 0.8435, 0.0016, 0.0159], ["N", 0.664, 0.1594, 0.0136], ["N", 0.829, 0.4979, 0.0133], ["N", 0.992, 0.8169, 0.0151], ["N", 0.0062, 0.3326, 0.0136], ["Ga", 0.1686, 0.6665, 0.0563], ["Ga", 0.3329, 0.9985, 0.0581], ["Ga", 0.1672, 0.1686, 0.0598], ["Ga", 0.3339, 0.4999, 0.0554], ["Ga", 0.4992, 0.8329, 0.0555], ["Ga", 0.5009, 0.3344, 0.0552], ["Ga", 0.667, 0.666, 0.0554], ["Ga", 0.8339, 0.0, 0.0579], ["Ga", 0.6653, 0.1658, 0.0564], ["Ga", 0.8324, 0.5005, 0.0558], ["Ga", 0.9984, 0.8288, 0.0573], ["Ga", 0.0022, 0.3338, 0.0566], ["N", 0.0, 0.5, 0.0704], ["N", 0.1667, 0.8333, 0.0704], ["N", 0.0, 0.0, 0.0704], ["N", 0.1667, 0.3333, 0.0704], ["N", 0.3333, 0.6667, 0.0704], ["N", 0.3333, 0.1667, 0.0704], ["N", 0.5, 0.5, 0.0704], ["N", 0.6667, 0.8333, 0.0704], ["N", 0.5, 0.0, 0.0704], ["N", 0.6667, 0.3333, 0.0704], ["N", 0.8333, 0.6667, 0.0704], ["N", 0.8333, 0.1667, 0.0704], ["Ga", 0.0, 0.5, 0.1129], ["Ga", 0.1667, 0.8333, 0.1129], ["Ga", 0.0, 0.0, 0.1129], ["Ga", 0.1667, 0.3333, 0.1129], ["Ga", 0.3333, 0.6667, 0.1129], ["Ga", 0.3333, 0.1667, 0.1129], ["Ga", 0.5, 0.5, 0.1129], ["Ga", 0.6667, 0.8333, 0.1129], ["Ga", 0.5, 0.0, 0.1129], ["Ga", 0.6667, 0.3333, 0.1129], ["Ga", 0.8333, 0.6667, 0.1129], ["Ga", 0.8333, 0.1667, 0.1129], ["N", 0.1667, 0.6667, 0.1269], ["N", 0.3333, 1.0, 0.1269], ["N", 0.1667, 0.1667, 0.1269], ["N", 0.3333, 0.5, 0.1269], ["N", 0.5, 0.8333, 0.1269], ["N", 0.5, 0.3333, 0.1269], ["N", 0.6667, 0.6667, 0.1269], ["N", 0.8333, 1.0, 0.1269], ["N", 0.6667, 0.1667, 0.1269], ["N", 0.8333, 0.5, 0.1269], ["N", 0.0, 0.8333, 0.1269], ["N", 1.0, 0.3333, 0.1269], ["Ga", 0.1667, 0.6667, 0.1694], ["Ga", 0.3333, 1.0, 0.1694], ["Ga", 0.1667, 0.1667, 0.1694], ["Ga", 0.3333, 0.5, 0.1694], ["Ga", 0.5, 0.8333, 0.1694], ["Ga", 0.5, 0.3333, 0.1694], ["Ga", 0.6667, 0.6667, 0.1694], ["Ga", 0.8333, 1.0, 0.1694], ["Ga", 0.6667, 0.1667, 0.1694], ["Ga", 0.8333, 0.5, 0.1694], ["Ga", 0.0, 0.8333, 0.1694], ["Ga", 1.0, 0.3333, 0.1694], ["N", 0.0, 0.5, 0.1833], ["N", 0.1667, 0.8333, 0.1833], ["N", 0.0, 0.0, 0.1833], ["N", 0.1667, 0.3333, 0.1833], ["N", 0.3333, 0.6667, 0.1833], ["N", 0.3333, 0.1667, 0.1833], ["N", 0.5, 0.5, 0.1833], ["N", 0.6667, 0.8333, 0.1833], ["N", 0.5, 0.0, 0.1833], ["N", 0.6667, 0.3333, 0.1833], ["N", 0.8333, 0.6667, 0.1833], ["N", 0.8333, 0.1667, 0.1833], ["Ga", 0.0, 0.5, 0.2259], ["Ga", 0.1667, 0.8333, 0.2259], ["Ga", 0.0, 0.0, 0.2259], ["Ga", 0.1667, 0.3333, 0.2259], ["Ga", 0.3333, 0.6667, 0.2259], ["Ga", 0.3333, 0.1667, 0.2259], ["Ga", 0.5, 0.5, 0.2259], ["Ga", 0.6667, 0.8333, 0.2259], ["Ga", 0.5, 0.0, 0.2259], ["Ga", 0.6667, 0.3333, 0.2259], ["Ga", 0.8333, 0.6667, 0.2259], ["Ga", 0.8333, 0.1667, 0.2259], ["N", 0.1667, 0.6667, 0.2398], ["N", 0.3333, 1.0, 0.2398], ["N", 0.1667, 0.1667, 0.2398], ["N", 0.3333, 0.5, 0.2398], ["N", 0.5, 0.8333, 0.2398], ["N", 0.5, 0.3333, 0.2398], ["N", 0.6667, 0.6667, 0.2398], ["N", 0.8333, 1.0, 0.2398], ["N", 0.6667, 0.1667, 0.2398], ["N", 0.8333, 0.5, 0.2398], ["N", 0.0, 0.8333, 0.2398], ["N", 1.0, 0.3333, 0.2398], ["H", 0.3333, 1.0, 0.262], ["H", 0.1667, 0.1667, 0.262], ["H", 0.3333, 0.5, 0.262], ["H", 0.5, 0.8333, 0.262], ["H", 0.6667, 0.6667, 0.262], ["H", 0.6667, 0.1667, 0.262], ["H", 0.8333, 0.5, 0.262], ["H", 0.0, 0.8333, 0.262], ["H", 1.0, 0.3333, 0.262], ["N", 0.1892, 0.3363, 0.6505], ["O", 0.1475, 0.5729, 0.9148], ["N", 0.8427, 0.2989, 0.7029], ["Si", 0.9661, 0.864, 0.7231], ["O", 0.9275, 0.9399, 0.8468], ["O", 0.7917, 0.1647, 0.6518], ["O", 0.8216, 0.176, 0.7996], ["O", 0.1744, 0.4109, 0.792], ["Si", 0.4173, 0.2185, 0.8682], ["O", 0.6645, 0.7846, 0.7535], ["O", 0.7796, 0.0092, 0.9133], ["O", 0.8844, 0.7745, 0.7517], ["Si", 0.8129, 0.8132, 0.8666], ["O", 0.2394, 0.0535, 0.9306], ["Si", 0.8146, 0.3858, 0.73], ["O", 0.9716, 0.4722, 0.8129], ["O", 0.9827, 0.4378, 0.6501], ["O", 0.3786, 0.5141, 0.9059], ["O", 0.7741, 0.4792, 0.7875], ["O", 0.3167, 0.2614, 0.8861], ["O", 0.9912, 0.0491, 0.9445], ["O", 0.5138, 0.545, 0.9568], ["O", 0.1673, 0.8365, 0.6524], ["O", 0.7156, 0.653, 0.8563], ["O", 0.7122, 0.3123, 0.9597], ["Si", 0.9052, 0.4235, 0.8449], ["O", 0.9807, 0.1648, 0.7008], ["Si", 0.6701, 0.9815, 0.6643], ["O", 0.1546, 0.0157, 0.979], ["O", 0.4433, 0.7649, 0.7293], ["O", 0.7154, 0.5354, 0.9056], ["Si", 0.6429, 0.328, 0.7783], ["O", 0.8634, 0.1899, 0.9603], ["O", 0.2213, 0.2682, 0.9631], ["O", 0.295, 0.6211, 0.6458], ["O", 0.3184, 0.8803, 0.9135], ["N", 0.7017, 0.8528, 0.6538], ["Si", 0.4888, 0.915, 0.7996], ["Si", 0.3006, 0.6498, 0.7138], ["O", 0.6884, 0.2713, 0.7504], ["Si", 0.0492, 0.4227, 0.8988], ["O", 0.3252, 0.5398, 0.6947], ["O", 0.6303, 0.6178, 0.7908], ["P", 0.1035, 0.1697, 0.7184], ["O", 0.863, 0.8063, 0.9001], ["O", 0.0325, 0.4492, 0.8655], ["O", 0.7429, 0.4024, 0.6612], ["Si", 0.8408, 0.0382, 0.9461], ["O", 0.247, 0.4063, 0.8517], ["Si", 0.8404, 0.6753, 0.9217], ["O", 0.9845, 0.6715, 0.9184], ["O", 0.5658, 0.7622, 0.9197], ["Si", 0.769, 0.7572, 0.6701], ["O", 0.5255, 0.1811, 0.6419], ["Si", 0.4212, 0.9684, 0.8873], ["O", 0.2414, 0.74, 0.6984], ["O", 0.8514, 0.13, 0.7466], ["Si", 0.4893, 0.4747, 0.7832], ["Si", 0.4419, 0.607, 0.9356], ["O", 0.0449, 0.0304, 0.7353], ["O", 0.5914, 0.9988, 0.828], ["Si", 0.6999, 0.1631, 0.8209], ["O", 0.4624, 0.5082, 0.6481], ["Si", 0.2928, 0.9453, 0.9422], ["O", 0.5261, 0.953, 0.6512], ["Si", 0.2216, 0.3431, 0.8184], ["O", 0.3515, 0.8901, 0.8582], ["P", 0.0294, 0.8013, 0.8063], ["O", 0.4263, 0.0173, 0.9632], ["O", 0.8936, 0.3383, 0.9139], ["Si", 0.4302, 0.1683, 0.6698], ["Si", 0.5328, 0.8054, 0.7584], ["O", 0.2032, 0.5482, 0.7406], ["Si", 0.7003, 0.5104, 0.87], ["O", 0.3502, 0.6501, 0.9566], ["O", 0.8355, 0.5087, 0.8579], ["O", 0.8647, 0.7313, 0.6477], ["O", 0.356, 0.938, 0.8033], ["O", 0.3071, 0.1784, 0.6489], ["Si", 0.8603, 0.341, 0.948], ["O", 0.7832, 0.2589, 0.8484], ["O", 0.7231, 0.9156, 0.9646], ["Si", 0.1563, 0.1101, 0.9509], ["O", 0.8691, 0.74, 0.8066], ["O", 0.0471, 0.7031, 0.7835], ["Si", 0.2293, 0.4384, 0.7583], ["O", 0.4387, 0.7517, 0.7899], ["O", 0.4662, 0.1312, 0.8893], ["N", 0.1087, 0.8168, 0.8352], ["O", 0.7627, 0.4843, 0.7154], ["O", 0.0918, 0.849, 0.7089], ["Si", 0.7762, 0.0492, 0.7762], ["P", 0.1777, 0.1945, 0.6618], ["Si", 0.0804, 0.633, 0.9382], ["O", 0.5626, 0.9629, 0.8938], ["O", 0.1216, 0.3265, 0.9017], ["O", 0.6079, 0.224, 0.8059], ["O", 0.152, 0.2815, 0.7428], ["Si", 0.8331, 0.1456, 0.7128], ["O", 0.0464, 0.0654, 0.65], ["Si", 0.9387, 0.5327, 0.7835], ["O", 0.3295, 0.1059, 0.8426], ["Si", 0.6659, 0.4524, 0.6863], ["O", 0.0944, 0.1782, 0.8195], ["O", 0.0816, 0.9587, 0.7961], ["Si", 0.8436, 0.3299, 0.6662], ["Si", 0.2124, 0.8612, 0.6856], ["O", 0.9467, 0.4719, 0.7521], ["O", 0.698, 0.0137, 0.6989], ["O", 0.3825, 0.3888, 0.8102], ["O", 0.8558, 0.8477, 0.6984], ["Si", 0.7719, 0.7681, 0.7776], ["O", 0.1736, 0.7883, 0.9582], ["N", 0.2157, 0.195, 0.6952], ["Si", 0.9824, 0.0124, 0.8137], ["O", 0.3962, 0.499, 0.759], ["O", 0.5183, 0.3549, 0.7703], ["P", 0.6434, 0.8889, 0.8999], ["O", 0.3507, 0.0233, 0.688], ["Si", 0.2775, 0.9392, 0.8336], ["Si", 0.2721, 0.3803, 0.8854], ["O", 0.5577, 0.3682, 0.8614], ["N", 0.8359, 0.9466, 0.7917], ["O", 0.5148, 0.3083, 0.6898], ["N", 0.9924, 0.4955, 0.9615], ["O", 0.687, 0.8549, 0.8712], ["O", 0.8225, 0.6901, 0.9563], ["N", 0.6005, 0.9765, 0.7703], ["Si", 0.324, 0.506, 0.66], ["O", 0.6652, 0.5963, 0.6826]]}, "structure_after_r2scan": {"lattice_angstrom": [[9.567, 5.524, 0.0], [-9.567, 5.524, 0.0], [0.0, 0.0, 45.989]], "sites_fractional": [["Ga", 0.0001, 0.4969, 0.6115], ["Ga", 0.1655, 0.8327, 0.6124], ["Ga", 0.0044, 0.0041, 0.6101], ["Ga", 0.1687, 0.3359, 0.6086], ["Ga", 0.3315, 0.6678, 0.6077], ["Ga", 0.3359, 0.1672, 0.607], ["Ga", 0.4949, 0.5035, 0.6086], ["Ga", 0.6658, 0.8301, 0.612], ["Ga", 0.5035, 0.0046, 0.6136], ["Ga", 0.6543, 0.3233, 0.6119], ["Ga", 0.8362, 0.6713, 0.6099], ["Ga", 0.8338, 0.168, 0.6085], ["N", 0.1602, 0.6661, 0.5965], ["N", 0.3342, 0.9972, 0.5972], ["N", 0.169, 0.1684, 0.5947], ["N", 0.3302, 0.5003, 0.5933], ["N", 0.502, 0.8349, 0.5964], ["N", 0.5001, 0.3379, 0.5959], ["N", 0.6668, 0.6671, 0.5961], ["N", 0.8349, 0.0008, 0.5971], ["N", 0.6681, 0.1672, 0.5959], ["N", 0.8288, 0.4963, 0.5986], ["N", 0.0049, 0.8386, 0.5961], ["N", 0.0001, 0.3318, 0.5956], ["Ga", 0.1652, 0.6667, 0.5541], ["Ga", 0.3336, 0.998, 0.5544], ["Ga", 0.1665, 0.167, 0.553], ["Ga", 0.3329, 0.4999, 0.5525], ["Ga", 0.501, 0.834, 0.5544], ["Ga", 0.5009, 0.3348, 0.5534], ["Ga", 0.6667, 0.6674, 0.5539], ["Ga", 0.8334, 0.9997, 0.5542], ["Ga", 0.666, 0.1663, 0.5538], ["Ga", 0.8325, 0.4992, 0.555], ["Ga", 0.0017, 0.8346, 0.554], ["Ga", 0.0003, 0.3334, 0.5535], ["N", 0.0, 0.5, 0.5397], ["N", 0.1667, 0.8333, 0.5397], ["N", 0.0, 0.0, 0.5397], ["N", 0.1667, 0.3333, 0.5397], ["N", 0.3333, 0.6667, 0.5397], ["N", 0.3333, 0.1667, 0.5397], ["N", 0.5, 0.5, 0.5397], ["N", 0.6667, 0.8333, 0.5397], ["N", 0.5, 0.0, 0.5397], ["N", 0.6667, 0.3333, 0.5397], ["N", 0.8333, 0.6667, 0.5397], ["N", 0.8333, 0.1667, 0.5397], ["Ga", 0.0, 0.5, 0.4971], ["Ga", 0.1667, 0.8333, 0.4971], ["Ga", 0.0, 0.0, 0.4971], ["Ga", 0.1667, 0.3333, 0.4971], ["Ga", 0.3333, 0.6667, 0.4971], ["Ga", 0.3333, 0.1667, 0.4971], ["Ga", 0.5, 0.5, 0.4971], ["Ga", 0.6667, 0.8333, 0.4971], ["Ga", 0.5, 0.0, 0.4971], ["Ga", 0.6667, 0.3333, 0.4971], ["Ga", 0.8333, 0.6667, 0.4971], ["Ga", 0.8333, 0.1667, 0.4971], ["N", 0.1667, 0.6667, 0.4832], ["N", 0.3333, 1.0, 0.4832], ["N", 0.1667, 0.1667, 0.4832], ["N", 0.3333, 0.5, 0.4832], ["N", 0.5, 0.8333, 0.4832], ["N", 0.5, 0.3333, 0.4832], ["N", 0.6667, 0.6667, 0.4832], ["N", 0.8333, 1.0, 0.4832], ["N", 0.6667, 0.1667, 0.4832], ["N", 0.8333, 0.5, 0.4832], ["N", 0.0, 0.8333, 0.4832], ["N", 1.0, 0.3333, 0.4832], ["Ga", 0.1667, 0.6667, 0.4407], ["Ga", 0.3333, 1.0, 0.4407], ["Ga", 0.1667, 0.1667, 0.4407], ["Ga", 0.3333, 0.5, 0.4407], ["Ga", 0.5, 0.8333, 0.4407], ["Ga", 0.5, 0.3333, 0.4407], ["Ga", 0.6667, 0.6667, 0.4407], ["Ga", 0.8333, 1.0, 0.4407], ["Ga", 0.6667, 0.1667, 0.4407], ["Ga", 0.8333, 0.5, 0.4407], ["Ga", 0.0, 0.8333, 0.4407], ["Ga", 1.0, 0.3333, 0.4407], ["N", 0.0, 0.5, 0.4268], ["N", 0.1667, 0.8333, 0.4268], ["N", 0.0, 0.0, 0.4268], ["N", 0.1667, 0.3333, 0.4268], ["N", 0.3333, 0.6667, 0.4268], ["N", 0.3333, 0.1667, 0.4268], ["N", 0.5, 0.5, 0.4268], ["N", 0.6667, 0.8333, 0.4268], ["N", 0.5, 0.0, 0.4268], ["N", 0.6667, 0.3333, 0.4268], ["N", 0.8333, 0.6667, 0.4268], ["N", 0.8333, 0.1667, 0.4268], ["Ga", 0.0, 0.5, 0.3842], ["Ga", 0.1667, 0.8333, 0.3842], ["Ga", 0.0, 0.0, 0.3842], ["Ga", 0.1667, 0.3333, 0.3842], ["Ga", 0.3333, 0.6667, 0.3842], ["Ga", 0.3333, 0.1667, 0.3842], ["Ga", 0.5, 0.5, 0.3842], ["Ga", 0.6667, 0.8333, 0.3842], ["Ga", 0.5, 0.0, 0.3842], ["Ga", 0.6667, 0.3333, 0.3842], ["Ga", 0.8333, 0.6667, 0.3842], ["Ga", 0.8333, 0.1667, 0.3842], ["N", 0.1667, 0.6667, 0.3703], ["N", 0.3333, 1.0, 0.3703], ["N", 0.1667, 0.1667, 0.3703], ["N", 0.3333, 0.5, 0.3703], ["N", 0.5, 0.8333, 0.3703], ["N", 0.5, 0.3333, 0.3703], ["N", 0.6667, 0.6667, 0.3703], ["N", 0.8333, 1.0, 0.3703], ["N", 0.6667, 0.1667, 0.3703], ["N", 0.8333, 0.5, 0.3703], ["N", 0.0, 0.8333, 0.3703], ["N", 1.0, 0.3333, 0.3703], ["H", 0.3333, 1.0, 0.3481], ["H", 0.1667, 0.1667, 0.3481], ["H", 0.3333, 0.5, 0.3481], ["H", 0.5, 0.8333, 0.3481], ["H", 0.6667, 0.6667, 0.3481], ["H", 0.6667, 0.1667, 0.3481], ["H", 0.8333, 0.5, 0.3481], ["H", 0.0, 0.8333, 0.3481], ["H", 1.0, 0.3333, 0.3481], ["Ga", 0.0017, 0.5041, 0.0014], ["Ga", 0.1641, 0.8305, 0.0015], ["Ga", 0.0131, 0.9994, 0.0068], ["Ga", 0.1729, 0.3285, 0.9992], ["Ga", 0.3373, 0.6649, 0.9966], ["Ga", 0.3213, 0.1565, 0.0043], ["Ga", 0.4995, 0.5045, 0.9952], ["Ga", 0.673, 0.8415, 0.0003], ["Ga", 0.4906, 0.0003, 0.9989], ["Ga", 0.6692, 0.3309, 0.9975], ["Ga", 0.8277, 0.6658, 0.996], ["Ga", 0.8362, 0.1679, 0.0031], ["N", 0.1732, 0.6675, 0.0136], ["N", 0.3285, 0.9944, 0.0168], ["N", 0.1683, 0.1741, 0.0192], ["N", 0.3344, 0.4993, 0.0123], ["N", 0.5001, 0.8359, 0.0119], ["N", 0.4983, 0.3316, 0.0097], ["N", 0.6654, 0.6689, 0.0122], ["N", 0.8442, 0.0046, 0.0154], ["N", 0.6641, 0.1622, 0.0132], ["N", 0.8289, 0.501, 0.0133], ["N", 0.9931, 0.8204, 0.0148], ["N", 0.0056, 0.3354, 0.0135], ["Ga", 0.1687, 0.6668, 0.0562], ["Ga", 0.3329, 0.9987, 0.058], ["Ga", 0.1672, 0.1689, 0.0596], ["Ga", 0.3337, 0.5, 0.0553], ["Ga", 0.4989, 0.8334, 0.0553], ["Ga", 0.501, 0.3349, 0.055], ["Ga", 0.6669, 0.6665, 0.0552], ["Ga", 0.834, 0.0004, 0.0576], ["Ga", 0.6651, 0.166, 0.0562], ["Ga", 0.8322, 0.5009, 0.0557], ["Ga", 0.9984, 0.8291, 0.0571], ["Ga", 0.0023, 0.3341, 0.0564], ["N", 0.0, 0.5, 0.0704], ["N", 0.1667, 0.8333, 0.0704], ["N", 0.0, 0.0, 0.0704], ["N", 0.1667, 0.3333, 0.0704], ["N", 0.3333, 0.6667, 0.0704], ["N", 0.3333, 0.1667, 0.0704], ["N", 0.5, 0.5, 0.0704], ["N", 0.6667, 0.8333, 0.0704], ["N", 0.5, 0.0, 0.0704], ["N", 0.6667, 0.3333, 0.0704], ["N", 0.8333, 0.6667, 0.0704], ["N", 0.8333, 0.1667, 0.0704], ["Ga", 0.0, 0.5, 0.1129], ["Ga", 0.1667, 0.8333, 0.1129], ["Ga", 0.0, 0.0, 0.1129], ["Ga", 0.1667, 0.3333, 0.1129], ["Ga", 0.3333, 0.6667, 0.1129], ["Ga", 0.3333, 0.1667, 0.1129], ["Ga", 0.5, 0.5, 0.1129], ["Ga", 0.6667, 0.8333, 0.1129], ["Ga", 0.5, 0.0, 0.1129], ["Ga", 0.6667, 0.3333, 0.1129], ["Ga", 0.8333, 0.6667, 0.1129], ["Ga", 0.8333, 0.1667, 0.1129], ["N", 0.1667, 0.6667, 0.1269], ["N", 0.3333, 1.0, 0.1269], ["N", 0.1667, 0.1667, 0.1269], ["N", 0.3333, 0.5, 0.1269], ["N", 0.5, 0.8333, 0.1269], ["N", 0.5, 0.3333, 0.1269], ["N", 0.6667, 0.6667, 0.1269], ["N", 0.8333, 1.0, 0.1269], ["N", 0.6667, 0.1667, 0.1269], ["N", 0.8333, 0.5, 0.1269], ["N", 0.0, 0.8333, 0.1269], ["N", 1.0, 0.3333, 0.1269], ["Ga", 0.1667, 0.6667, 0.1694], ["Ga", 0.3333, 1.0, 0.1694], ["Ga", 0.1667, 0.1667, 0.1694], ["Ga", 0.3333, 0.5, 0.1694], ["Ga", 0.5, 0.8333, 0.1694], ["Ga", 0.5, 0.3333, 0.1694], ["Ga", 0.6667, 0.6667, 0.1694], ["Ga", 0.8333, 1.0, 0.1694], ["Ga", 0.6667, 0.1667, 0.1694], ["Ga", 0.8333, 0.5, 0.1694], ["Ga", 0.0, 0.8333, 0.1694], ["Ga", 1.0, 0.3333, 0.1694], ["N", 0.0, 0.5, 0.1833], ["N", 0.1667, 0.8333, 0.1833], ["N", 0.0, 0.0, 0.1833], ["N", 0.1667, 0.3333, 0.1833], ["N", 0.3333, 0.6667, 0.1833], ["N", 0.3333, 0.1667, 0.1833], ["N", 0.5, 0.5, 0.1833], ["N", 0.6667, 0.8333, 0.1833], ["N", 0.5, 0.0, 0.1833], ["N", 0.6667, 0.3333, 0.1833], ["N", 0.8333, 0.6667, 0.1833], ["N", 0.8333, 0.1667, 0.1833], ["Ga", 0.0, 0.5, 0.2259], ["Ga", 0.1667, 0.8333, 0.2259], ["Ga", 0.0, 0.0, 0.2259], ["Ga", 0.1667, 0.3333, 0.2259], ["Ga", 0.3333, 0.6667, 0.2259], ["Ga", 0.3333, 0.1667, 0.2259], ["Ga", 0.5, 0.5, 0.2259], ["Ga", 0.6667, 0.8333, 0.2259], ["Ga", 0.5, 0.0, 0.2259], ["Ga", 0.6667, 0.3333, 0.2259], ["Ga", 0.8333, 0.6667, 0.2259], ["Ga", 0.8333, 0.1667, 0.2259], ["N", 0.1667, 0.6667, 0.2398], ["N", 0.3333, 1.0, 0.2398], ["N", 0.1667, 0.1667, 0.2398], ["N", 0.3333, 0.5, 0.2398], ["N", 0.5, 0.8333, 0.2398], ["N", 0.5, 0.3333, 0.2398], ["N", 0.6667, 0.6667, 0.2398], ["N", 0.8333, 1.0, 0.2398], ["N", 0.6667, 0.1667, 0.2398], ["N", 0.8333, 0.5, 0.2398], ["N", 0.0, 0.8333, 0.2398], ["N", 1.0, 0.3333, 0.2398], ["H", 0.3333, 1.0, 0.262], ["H", 0.1667, 0.1667, 0.262], ["H", 0.3333, 0.5, 0.262], ["H", 0.5, 0.8333, 0.262], ["H", 0.6667, 0.6667, 0.262], ["H", 0.6667, 0.1667, 0.262], ["H", 0.8333, 0.5, 0.262], ["H", 0.0, 0.8333, 0.262], ["H", 1.0, 0.3333, 0.262], ["N", 0.1927, 0.3381, 0.6504], ["O", 0.1486, 0.5816, 0.9147], ["N", 0.8445, 0.2993, 0.703], ["Si", 0.9667, 0.8626, 0.7231], ["O", 0.9269, 0.9428, 0.8468], ["O", 0.7941, 0.1657, 0.6517], ["O", 0.8242, 0.1794, 0.8], ["O", 0.1735, 0.4118, 0.7916], ["Si", 0.416, 0.224, 0.8683], ["O", 0.6639, 0.7865, 0.7538], ["O", 0.7798, 0.0157, 0.9131], ["O", 0.8828, 0.7734, 0.7515], ["Si", 0.8113, 0.8184, 0.8667], ["O", 0.2341, 0.0585, 0.9297], ["Si", 0.8168, 0.387, 0.7303], ["O", 0.9709, 0.4765, 0.8127], ["O", 0.9834, 0.4379, 0.6497], ["O", 0.3778, 0.5211, 0.9054], ["O", 0.7761, 0.4855, 0.7862], ["O", 0.3139, 0.2665, 0.8859], ["O", 0.9865, 0.0502, 0.9453], ["O", 0.5119, 0.5469, 0.9562], ["O", 0.1679, 0.8356, 0.6521], ["O", 0.713, 0.6584, 0.8565], ["O", 0.712, 0.3185, 0.9592], ["Si", 0.9062, 0.4307, 0.8448], ["O", 0.9816, 0.1635, 0.701], ["Si", 0.6735, 0.9825, 0.6643], ["O", 0.1578, 0.022, 0.9784], ["O", 0.4415, 0.7667, 0.7305], ["O", 0.7177, 0.5409, 0.9055], ["Si", 0.6454, 0.3321, 0.7784], ["O", 0.8645, 0.1975, 0.9597], ["O", 0.216, 0.2731, 0.9624], ["O", 0.2968, 0.6212, 0.6453], ["O", 0.3152, 0.8872, 0.9136], ["N", 0.7038, 0.8532, 0.6535], ["Si", 0.491, 0.92, 0.8002], ["Si", 0.3032, 0.6507, 0.714], ["O", 0.6896, 0.2734, 0.7506], ["Si", 0.0496, 0.4318, 0.8986], ["O", 0.3335, 0.5457, 0.6945], ["O", 0.6308, 0.6193, 0.7909], ["P", 0.1047, 0.1685, 0.7186], ["O", 0.8607, 0.812, 0.9003], ["O", 0.0355, 0.4626, 0.8655], ["O", 0.7441, 0.4019, 0.6611], ["Si", 0.8382, 0.044, 0.9461], ["O", 0.2464, 0.4121, 0.8513], ["Si", 0.8406, 0.6816, 0.9216], ["O", 0.9864, 0.6807, 0.9181], ["O", 0.5676, 0.766, 0.9194], ["Si", 0.7704, 0.7572, 0.67], ["O", 0.524, 0.1807, 0.6414], ["Si", 0.4204, 0.9748, 0.8877], ["O", 0.2434, 0.7387, 0.6978], ["O", 0.8529, 0.1318, 0.7469], ["Si", 0.4899, 0.4761, 0.7834], ["Si", 0.4417, 0.6117, 0.9352], ["O", 0.047, 0.0288, 0.7351], ["O", 0.5944, 0.0046, 0.8284], ["Si", 0.7042, 0.1686, 0.8215], ["O", 0.4651, 0.5102, 0.6474], ["Si", 0.2898, 0.9532, 0.9421], ["O", 0.5307, 0.9552, 0.6508], ["Si", 0.2211, 0.3457, 0.8182], ["O", 0.3541, 0.8969, 0.8584], ["P", 0.0304, 0.805, 0.8062], ["O", 0.4243, 0.0262, 0.963], ["O", 0.8931, 0.3477, 0.9134], ["Si", 0.4304, 0.1678, 0.6697], ["Si", 0.5331, 0.8081, 0.7593], ["O", 0.2021, 0.5441, 0.7397], ["Si", 0.6992, 0.5157, 0.87], ["O", 0.3513, 0.6559, 0.9563], ["O", 0.8323, 0.5138, 0.8568], ["O", 0.8644, 0.7313, 0.6472], ["O", 0.3592, 0.945, 0.8036], ["O", 0.3072, 0.1783, 0.6488], ["Si", 0.8604, 0.348, 0.9475], ["O", 0.7889, 0.2651, 0.8488], ["O", 0.7162, 0.9245, 0.9645], ["Si", 0.1533, 0.1146, 0.9507], ["O", 0.8706, 0.7429, 0.8066], ["O", 0.0491, 0.7085, 0.7831], ["Si", 0.23, 0.4375, 0.7581], ["O", 0.4395, 0.7559, 0.7908], ["O", 0.4663, 0.1378, 0.8895], ["N", 0.1114, 0.8204, 0.8348], ["O", 0.7654, 0.4848, 0.7151], ["O", 0.0905, 0.845, 0.7085], ["Si", 0.7771, 0.0524, 0.7766], ["P", 0.1787, 0.1953, 0.6619], ["Si", 0.0806, 0.6406, 0.938], ["O", 0.5596, 0.9658, 0.8947], ["O", 0.1201, 0.3339, 0.9012], ["O", 0.6144, 0.2315, 0.8063], ["O", 0.1543, 0.2803, 0.7428], ["Si", 0.8349, 0.1461, 0.7131], ["O", 0.0478, 0.0675, 0.6495], ["Si", 0.9406, 0.5381, 0.7832], ["O", 0.3302, 0.1114, 0.8427], ["Si", 0.6677, 0.4522, 0.6864], ["O", 0.0955, 0.1808, 0.8195], ["O", 0.0819, 0.9615, 0.796], ["Si", 0.8459, 0.3306, 0.6664], ["Si", 0.2127, 0.8596, 0.6855], ["O", 0.9497, 0.4752, 0.752], ["O", 0.7009, 0.0146, 0.6989], ["O", 0.3816, 0.3901, 0.8102], ["O", 0.8584, 0.848, 0.6981], ["Si", 0.7723, 0.77, 0.7776], ["O", 0.1731, 0.7948, 0.9582], ["N", 0.2163, 0.1944, 0.6951], ["Si", 0.9826, 0.0153, 0.8137], ["O", 0.397, 0.4998, 0.759], ["O", 0.5189, 0.3563, 0.7705], ["P", 0.643, 0.8942, 0.9], ["O", 0.351, 0.0218, 0.6875], ["Si", 0.2791, 0.9442, 0.8337], ["Si", 0.2708, 0.3864, 0.885], ["O", 0.5554, 0.3745, 0.8615], ["N", 0.8375, 0.9492, 0.7915], ["O", 0.5163, 0.3083, 0.6895], ["N", 0.9924, 0.5023, 0.9611], ["O", 0.6865, 0.8623, 0.8711], ["O", 0.8226, 0.6961, 0.9562], ["N", 0.6017, 0.9801, 0.7707], ["Si", 0.3273, 0.5079, 0.66], ["O", 0.6666, 0.5956, 0.6822]]}, "definitions": "The barrier for holes is the channel's valence edge less the insulator's, and that for electrons is the insulator's conduction edge less the channel's. By our own rule, the glass's valence edge passes over one filled level for every 20 anions, which in oxides usually puts it 0.2 to 0.7 eV under the highest, and with nitrogen can put it further. Its conduction edge passes over up to as many empty levels that are spread over fewer than ten atoms.", "run_times": ["r²SCAN and HSE06 on the channel's crystal (4 atoms): 11 s on 16 vCPUs (Intel Xeon).", "melt, quench and vibrations of the glass with PET-MAD, 6 runs (118 atoms): 2,451 to 3,202 s each on 4 vCPUs (AMD EPYC).", "r²SCAN relaxation of the glass in the DFT code, 5 runs (118 atoms): 135 to 715 s each on 16 vCPUs (AMD EPYC, Intel Xeon).", "levels of the glass in the DFT code, once with HSE06 and twice with dielectric-dependent PBE0, 5 runs (118 atoms): 357 to 1,189 s each on 16 vCPUs (AMD EPYC, Intel Xeon).", "r²SCAN relaxation of the glass in the DFT code, with no result: 418 s on 16 vCPUs (Intel Xeon).", "melt and quench of the insulator on the channel with PET-MAD, 10 runs (298 atoms): 1,027 to 4,419 s each on 16 vCPUs (AMD EPYC, Intel Xeon).", "r²SCAN relaxation of the stack in the DFT code, 10 runs (388 atoms): 448 to 1,323 s each on 16 vCPUs (AMD EPYC, Intel Xeon)."]}